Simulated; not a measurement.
{"formula": "LaRhAs", "space_group": "I4_1md", "property": "relaxed structure and formation energy", "method": {"name": "r²SCAN", "program": "dft", "known_error": "On compounds other than oxides and halides in our tests, it missed measured formation enthalpies by 0.06 eV per atom and volumes by 1.6% on average. Its competing phases and elements may have used any of our builds. Put on one zero, their energies agreed within 0.13 meV per atom in nine of ten, but about one magnetic run in fifty ended in another state."}, "notes": ["A learned potential took the relaxation's first steps, and DFT finished it. No distortion of lower symmetry was looked for, except any that an order of spins or orbitals brings, so the crystal may be unstable against one.", "The hull is built from a list of measured and predicted phases of these elements, in the same method. Most of those were relaxed by a learned potential and then loosely by DFT, which in a few left the potential's cell as it was.", "In our tests the cohesive energies of 22 transition metals missed by 0.4 eV per atom on average, and a compound carries its elements' errors in proportion.", "The states at the Fermi level are averaged over about 0.1 eV.", "The formation energy is relative to double hcp La, fcc Rh and black As (not its usual form)."], "values": {"formation_energy_eV_per_atom": -1.285, "energy_above_hull_meV_per_atom": 0, "cohesive_energy_eV_per_atom": 5.37, "band_gap_eV": 0.0, "states_at_fermi_level_per_eV_per_atom": 0.5, "unenhanced_sommerfeld_coefficient_mJ_per_K2_per_mol_of_atoms": 1.17, "density_g_per_cm3": 7.96, "volume_Å3_per_atom": 22.03, "magnetic_order": "none", "dimensions_of_bonding": 3, "is_polar": true, "nearest_neighbours_Å": {"Rh–As": 2.46, "La–As": 3.21}, "neighbours": {"La": "6 As (4 at 3.21 and 2 at 3.29 Å) and 6 Rh (4 at 3.23 and 2 at 3.25 Å) [LaAs₆ trigonal prism]", "Rh": "3 As (2 at 2.46 and 1 at 2.47 Å) and 6 La (4 at 3.23 and 2 at 3.25 Å) [RhAs₃ trigonal plane]", "As": "3 Rh (2 at 2.46 and 1 at 2.47 Å) and 6 La (4 at 3.21 and 2 at 3.29 Å)"}, "lowest_mixture_of_other_formulas": [{"formula": "LaRh2As", "space_group": "Cmcm", "share_of_atoms": 0.667, "formation_energy_eV_per_atom": -1.006, "structure_is_by_analogy": true}, {"formula": "LaAs", "space_group": "Fm-3m", "share_of_atoms": 0.333, "formation_energy_eV_per_atom": -1.838, "structure_is_from": "the Materials Project"}], "energy_above_that_mixture_meV_per_atom": -1}, "measured": ["Measured at an unlisted temperature: a = 4.187 Å and c = 14.950 Å (Journal of Alloys and Compounds 345, 6, 2002; COD 1532308). The relaxed volume is 0.9% larger. In the measured cell, the relaxed fractional coordinates put every atom within 0.01 Å of its measured place.", "Measured: volume 21.84 Å³/atom (diffraction)."], "structure": {"cell": {"a": 4.201, "c": 14.978}, "sites": [["La", "4a", 0, 0, 0], ["Rh", "4a", 0, 0, 0.4156], ["As", "4a", 0, 0, 0.5806]], "relaxed_in": "r²SCAN", "before_relaxation": {"source": "a measured one from the Crystallography Open Database", "space_group": "I4_1md", "cell": {"a": 4.187, "c": 14.95}, "sites": [["La", "4a", 0, 0, 0], ["Rh", "4a", 0, 0, 0.4157], ["As", "4a", 0, 0, 0.5808]]}}, "notes_on_the_results": {"notes": ["Through its 6 As, La shares faces with 2 La, edges with 6 La and 6 Rh, and corners with 12 La (La–As–La 135 to 136°) and 6 Rh. Through its 3 As, Rh shares edges with 6 La, and corners with 6 La and 6 Rh (Rh–As–Rh 118 to 121°).", "Another structure of this formula, one built by analogy with a form of CeRhAs, in space group P6_3/mmc, lies 23 meV per atom above the crystal.", "The relaxed crystal is itself among the listed phases, one from the Materials Project, and the Materials Project or the COD lists a sample in its space group.", "No lower state came from starting with parallel or opposed spins."]}, "run_times": {"relaxation_and_ground_state": ["r²SCAN single point, 8 runs (6 atoms): from 7 s (288 k-points, light settings) to 24 s (800 k-points) on 4 vCPUs (AMD EPYC), summing to 2.0 min.", "r²SCAN single point, 2 runs (spin-polarised, light settings): 18 s (12 atoms, 144 k-points) and 42 s (24 atoms, 72 k-points) on 16 vCPUs (AMD EPYC).", "r²SCAN relaxation (6 atoms, 400 k-points, 5 steps): 18 s on 4 vCPUs (AMD EPYC).", "r²SCAN relaxation (6 atoms, 800 k-points, 4 steps): 14 s on 16 vCPUs (AMD EPYC).", "r²SCAN single point with band energies (6 atoms, 400 k-points, bands at 172 k-points): 23 s on 4 vCPUs (AMD EPYC).", "Together these used 31 vCPU-minutes."]}}